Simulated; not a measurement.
{"material": "HfGe on N-terminated diamond(001)", "family": "contacts to diamond", "design": {"semiconductor": "diamond", "face": "(001)", "contact": "HfGe", "termination": "N"}, "name": "HfGe on N-terminated diamond(001)", "semiconductor": "diamond", "semiconductor_face": "(001)", "contact": "HfGe", "contact_structure": "FeB type", "contact_space_group": "Pnma", "spin": "none, so any magnetic order is left out", "terminating_element": "N", "segregated_element": null, "method": "Periodic cells of alternating semiconductor and contact, each with two interfaces and its own orientation of the contact, which takes the strain. The learned potential PET-MAD chose each cell's endings and arrangement. Our DFT code then relaxed all but the semiconductor's middle in r²SCAN (PAW, 480 eV). A barrier joins r²SCAN's Fermi level to the bulk's HSE06 band edges through the electrostatic potential in that middle, with spin–orbit coupling in the valence edge. It and the interface energy are means of the cell's two interfaces. The interface energy is against the bulk semiconductor and the strained contact, whose strain energy is the learned potential's, at the chemical potentials given, which are in the middle of any range that is left free, and against the pure element for any added atoms. That with no reservoir has each cell at the potentials that favour it least, of those that the two crystals allow. A relaxation has settled once its forces are under 0.12 eV/Å and the next step promises under 0.03 eV, or once they are under 0.35 eV/Å and two steps have gained under 0.03 eV.", "check_against_measurements": {"summary": "This method failed its comparison with measurements on such contacts. Against published hole barriers of 38 contacts on bare or terminated diamond, it was 0.62 eV off (root mean square), and 0.31 eV too high on average. The difference between two contacts or terminations was 0.66 eV off, which ties with the 0.67 eV of predicting none. Compounds and interface energies are unchecked. That comparison came before terminated faces were made to keep their order, and a rerun of most of those cases was no better. The calculated gap is 5.30 eV, against a measured 5.47 (as quoted by Baumann and Nemanich, Journal of Applied Physics 83, 2072, 1998). So these values are this method's, and aren't known to be a real contact's.", "properties": {}}, "notes": ["with one cell, the barrier is that of the arrangement found, and another search could give a different one", "every interface is clean and at 0 K; the search lets the outer 3 to 4 Å of each crystal mix, which for a reactive metal can take up most or all of the contact, as that may be only 11 Å thick", "the search is short and can miss the lowest arrangement, and the barriers have no image lowering or band bending", "the k-mesh is shifted to leave out the zone's centre, so states at a band's very edge aren't sampled; a negative barrier means that the Fermi level lies in the band, and its size is rough", "VASP supplied the band edges' small steps from the k-mesh to the true extrema, and the spin–orbit shift", "each face has one terminating atom for each of its outer atoms, and the search favoured arrangements that keep that layer on it under the contact"], "electron_barrier_eV": 4.27, "hole_barrier_eV": 1.03, "hse06_band_gap_eV": 5.3, "interface_energy_J_per_m2": 1.68, "interface_energy_with_no_reservoir_J_per_m2": 2.26, "values_are": "means over the cells", "cells_without_a_result": 0, "barrier_standard_error_eV": 0.17, "barrier_standard_error_is": "from the 0.17 eV by which such a contact's cells usually scatter", "chemical_potentials_against_the_elements_eV": {"C": 0.0, "Hf": -0.69, "Ge": -0.69}, "cells": [{"contact_face": "(100)", "contact_strains_percent": [-3.4, -5.6], "area_angstrom2": 38.0, "formula": "C120Ge12Hf16N12", "electron_barrier_eV": 4.27, "hole_barrier_eV": 1.03, "interface_energy_J_per_m2": 1.68, "k_mesh": [6, 4, 1], "largest_force_eV_per_angstrom": 0.338, "relaxation_settled": true, "thickest_mixed_layer_angstrom": 0.0, "contact_atoms": 28, "contact_atoms_over_3.6_angstrom_from_the_semiconductors": 20, "structure_from_the_learned_potential": {"lattice_angstrom": [[5.035, 0.0, 0.0], [0.0, 7.553, 0.0], [1.013, -1.85, 33.075]], "species": ["Ge", "Ge", "Ge", "Ge", "Hf", "Hf", "Hf", "Hf", "N", "N", "N", "N", "N", "N", "C", "C", "C", "C", "C", "C", "C", "C", "C", "C", "C", "C", "C", "C", "C", "C", "C", "C", "C", "C", "C", "C", "C", "C", "C", "C", "C", "C", "C", "C", "C", "C", "C", "C", "C", "C", "C", "C", "C", "C", "C", "C", "C", "C", "C", "C", "C", "C", "C", "C", "C", "C", "C", "C", "C", "C", "C", "C", "C", "C", "C", "C", "C", "C", "C", "C", "C", "C", "C", "C", "C", "C", "C", "C", "C", "C", "C", "C", "C", "C", "C", "C", "C", "C", "C", "C", "C", "C", "C", "C", "C", "C", "C", "C", "C", "C", "C", "C", "C", "C", "C", "C", "C", "C", "C", "C", "C", "C", "C", "C", "C", "C", "C", "C", "C", "C", "C", "C", "C", "C", "N", "N", "N", "N", "N", "N", "Hf", "Hf", "Hf", "Hf", "Ge", "Ge", "Ge", "Ge", "Hf", "Hf", "Hf", "Hf", "Ge", "Ge", "Ge", "Ge", "Hf", "Hf", "Hf", "Hf"], "cartesian_positions_angstrom": [[0.092, 0.098, -14.447], [0.107, 4.198, -14.254], [3.37, 2.284, -14.093], [3.108, 5.786, -13.76], [0.914, 2.06, -12.692], [3.398, 0.413, -12.348], [0.868, 6.302, -11.753], [3.432, 3.759, -11.711], [0.027, 0.662, -11.248], [2.451, 1.907, -11.221], [5.02, 2.721, -10.617], [2.46, 7.359, -10.555], [4.98, 4.952, -10.51], [2.454, 5.127, -10.497], [5.012, 1.414, -9.98], [2.45, 1.145, -9.958], [0.019, 6.151, -9.731], [0.048, 3.796, -9.713], [2.549, 3.937, -9.706], [2.541, 6.272, -9.685], [3.749, 1.278, -9.042], [1.232, 1.267, -9.015], [3.81, 6.29, -8.862], [1.3, 3.785, -8.862], [3.799, 3.816, -8.834], [1.263, 6.255, -8.83], [3.768, 2.515, -8.048], [1.233, 0.009, -8.049], [3.78, 0.029, -8.066], [1.268, 2.508, -8.05], [3.802, 5.044, -7.94], [1.276, 5.031, -7.936], [2.515, 0.019, -7.155], [2.519, 2.501, -7.143], [5.041, 2.505, -7.145], [5.026, 0.024, -7.148], [0.014, 5.035, -7.071], [2.533, 5.024, -7.074], [2.521, 1.259, -6.246], [5.033, 1.261, -6.242], [2.522, 6.304, -6.233], [0.001, 3.766, -6.218], [2.524, 3.76, -6.214], [0.005, 6.312, -6.223], [3.78, 3.764, -5.331], [1.263, 1.264, -5.352], [3.778, 6.303, -5.345], [1.266, 6.305, -5.339], [3.776, 1.252, -5.347], [1.262, 3.761, -5.336], [1.259, 5.032, -4.452], [3.776, 5.039, -4.452], [3.778, 2.51, -4.45], [1.257, 2.513, -4.447], [3.776, -0.004, -4.451], [1.259, 0.007, -4.455], [2.518, 0.0, -3.561], [2.518, 2.518, -3.561], [2.518, 5.036, -3.561], [0.0, 0.0, -3.561], [0.0, 2.518, -3.561], [0.0, 5.036, -3.561], [2.518, 1.259, -2.67], [2.518, 3.777, -2.67], [2.518, 6.294, -2.67], [0.0, 1.259, -2.67], [0.0, 3.777, -2.67], [5.036, 6.294, -2.67], [3.777, 6.294, -1.78], [3.777, 1.259, -1.78], [3.777, 3.777, -1.78], [1.259, 6.294, -1.78], [1.259, 1.259, -1.78], [1.259, 3.777, -1.78], [3.777, 7.553, -0.89], [3.777, 2.518, -0.89], [3.777, 5.036, -0.89], [1.259, 7.553, -0.89], [1.259, 2.518, -0.89], [1.259, 5.036, -0.89], [0.0, 5.036, 0.0], [0.0, 0.0, 0.0], [0.0, 2.518, 0.0], [2.518, 5.036, 0.0], [2.518, 0.0, 0.0], [2.518, 2.518, 0.0], [0.0, 6.294, 0.89], [0.0, 1.259, 0.89], [0.0, 3.777, 0.89], [2.518, 6.294, 0.89], [2.518, 1.259, 0.89], [2.518, 3.777, 0.89], [1.259, 3.777, 1.78], [1.259, 6.294, 1.78], [1.259, 1.259, 1.78], [3.777, 3.777, 1.78], [3.777, 6.294, 1.78], [3.777, 1.259, 1.78], [1.259, 5.036, 2.67], [1.259, 7.553, 2.67], [1.259, 2.518, 2.67], [3.777, 5.036, 2.67], [3.777, 7.553, 2.67], [3.777, 2.518, 2.67], [2.518, 2.518, 3.561], [2.518, 5.036, 3.561], [2.518, 0.0, 3.561], [5.036, 2.518, 3.561], [5.036, 5.036, 3.561], [5.036, 0.0, 3.561], [2.532, 1.26, 4.408], [0.016, 1.255, 4.407], [5.023, 6.276, 4.465], [2.511, 3.797, 4.466], [2.512, 6.277, 4.475], [5.027, 3.794, 4.475], [3.797, 1.25, 5.265], [1.281, 1.268, 5.27], [1.232, 6.289, 5.376], [3.748, 3.782, 5.372], [3.777, 6.28, 5.376], [1.262, 3.792, 5.378], [3.767, 2.474, 6.159], [1.266, 0.038, 6.159], [1.29, 2.511, 6.19], [3.806, 7.558, 6.187], [3.738, 5.04, 6.344], [1.231, 5.04, 6.358], [0.02, 2.498, 7.008], [0.013, 0.165, 7.027], [2.552, 0.008, 7.036], [2.523, 2.361, 7.058], [4.966, 4.916, 7.275], [2.486, 5.176, 7.307], [4.959, 1.356, 7.82], [2.45, 1.161, 7.834], [4.978, 3.583, 7.882], [2.478, 6.484, 7.938], [4.954, 5.67, 8.544], [2.554, 4.415, 8.58], [0.871, 7.526, 9.018], [3.402, 2.502, 9.058], [0.892, 4.204, 9.673], [3.416, 5.859, 10.011], [1.321, 2.039, 11.1], [1.062, 6.104, 11.41], [4.302, 0.459, 11.519], [4.264, 3.912, 11.761], [1.939, 4.067, 12.965], [2.05, 0.316, 13.048], [4.577, 2.132, 13.789], [4.499, 6.008, 13.701], [1.898, 2.193, 14.951], [1.827, 5.961, 14.96], [3.534, 4.104, 15.402], [3.582, 0.265, 15.496], [0.84, 4.035, 16.615], [0.926, 0.337, 16.684], [3.405, 2.231, 17.367], [3.447, 5.928, 17.442]]}, "structure_relaxed_in_r2scan": {"lattice_angstrom": [[5.035, 0.0, 0.0], [0.0, 7.553, 0.0], [0.92, -1.886, 33.27]], "species": ["Ge", "Ge", "Ge", "Ge", "Hf", "Hf", "Hf", "Hf", "N", "N", "N", "N", "N", "N", "C", "C", "C", "C", "C", "C", "C", "C", "C", "C", "C", "C", "C", "C", "C", "C", "C", "C", "C", "C", "C", "C", "C", "C", "C", "C", "C", "C", "C", "C", "C", "C", "C", "C", "C", "C", "C", "C", "C", "C", "C", "C", "C", "C", "C", "C", "C", "C", "C", "C", "C", "C", "C", "C", "C", "C", "C", "C", "C", "C", "C", "C", "C", "C", "C", "C", "C", "C", "C", "C", "C", "C", "C", "C", "C", "C", "C", "C", "C", "C", "C", "C", "C", "C", "C", "C", "C", "C", "C", "C", "C", "C", "C", "C", "C", "C", "C", "C", "C", "C", "C", "C", "C", "C", "C", "C", "C", "C", "C", "C", "C", "C", "C", "C", "C", "C", "C", "C", "C", "C", "N", "N", "N", "N", "N", "N", "Hf", "Hf", "Hf", "Hf", "Ge", "Ge", "Ge", "Ge", "Hf", "Hf", "Hf", "Hf", "Ge", "Ge", "Ge", "Ge", "Hf", "Hf", "Hf", "Hf"], "cartesian_positions_angstrom": [[0.184, 0.177, -14.455], [0.274, 4.256, -14.27], [3.457, 2.333, -14.124], [3.253, 5.839, -13.867], [0.922, 2.138, -12.641], [3.426, 0.451, -12.329], [0.892, 6.267, -11.717], [3.466, 3.773, -11.714], [0.06, 0.637, -11.247], [2.442, 1.934, -11.207], [5.001, 2.718, -10.611], [2.463, 7.361, -10.571], [4.965, 4.954, -10.499], [2.436, 5.106, -10.513], [5.003, 1.401, -9.97], [2.442, 1.149, -9.942], [0.013, 6.149, -9.713], [0.047, 3.795, -9.696], [2.543, 3.93, -9.699], [2.544, 6.266, -9.689], [3.746, 1.265, -9.037], [1.218, 1.264, -9.011], [3.805, 6.29, -8.86], [1.303, 3.774, -8.855], [3.789, 3.82, -8.832], [1.261, 6.246, -8.829], [3.759, 2.513, -8.05], [1.233, 0.004, -8.04], [3.776, 0.02, -8.051], [1.261, 2.501, -8.039], [3.802, 5.047, -7.938], [1.277, 5.022, -7.933], [2.512, 0.014, -7.143], [2.516, 2.501, -7.139], [5.031, 2.502, -7.147], [5.028, 0.021, -7.143], [0.011, 5.034, -7.068], [2.533, 5.026, -7.075], [2.516, 1.26, -6.243], [5.032, 1.26, -6.241], [2.518, 6.298, -6.226], [0.001, 3.761, -6.223], [2.519, 3.763, -6.215], [0.002, 6.309, -6.224], [3.78, 3.763, -5.337], [1.26, 1.259, -5.349], [3.777, 6.305, -5.339], [1.26, 6.306, -5.339], [3.774, 1.258, -5.347], [1.257, 3.766, -5.336], [1.256, 5.037, -4.45], [3.778, 5.034, -4.452], [3.775, 2.514, -4.449], [1.26, 2.514, -4.45], [3.775, 0.003, -4.45], [1.258, 0.002, -4.451], [2.518, 0.0, -3.561], [2.518, 2.518, -3.561], [2.518, 5.036, -3.561], [0.0, 0.0, -3.561], [0.0, 2.518, -3.561], [0.0, 5.036, -3.561], [2.518, 1.259, -2.67], [2.518, 3.777, -2.67], [2.518, 6.294, -2.67], [0.0, 1.259, -2.67], [0.0, 3.777, -2.67], [5.036, 6.294, -2.67], [3.777, 6.294, -1.78], [3.777, 1.259, -1.78], [3.777, 3.777, -1.78], [1.259, 6.294, -1.78], [1.259, 1.259, -1.78], [1.259, 3.777, -1.78], [3.777, 7.553, -0.89], [3.777, 2.518, -0.89], [3.777, 5.036, -0.89], [1.259, 7.553, -0.89], [1.259, 2.518, -0.89], [1.259, 5.036, -0.89], [0.0, 5.036, 0.0], [0.0, 0.0, 0.0], [0.0, 2.518, 0.0], [2.518, 5.036, 0.0], [2.518, 0.0, 0.0], [2.518, 2.518, 0.0], [0.0, 6.294, 0.89], [0.0, 1.259, 0.89], [0.0, 3.777, 0.89], [2.518, 6.294, 0.89], [2.518, 1.259, 0.89], [2.518, 3.777, 0.89], [1.259, 3.777, 1.78], [1.259, 6.294, 1.78], [1.259, 1.259, 1.78], [3.777, 3.777, 1.78], [3.777, 6.294, 1.78], [3.777, 1.259, 1.78], [1.259, 5.036, 2.67], [1.259, 7.553, 2.67], [1.259, 2.518, 2.67], [3.777, 5.036, 2.67], [3.777, 7.553, 2.67], [3.777, 2.518, 2.67], [2.518, 2.518, 3.561], [2.518, 5.036, 3.561], [2.518, 0.0, 3.561], [5.036, 2.518, 3.561], [5.036, 5.036, 3.561], [5.036, 0.0, 3.561], [2.529, 1.258, 4.408], [0.016, 1.254, 4.412], [5.029, 6.276, 4.465], [2.511, 3.796, 4.467], [2.513, 6.279, 4.476], [5.029, 3.794, 4.476], [3.794, 1.247, 5.268], [1.285, 1.267, 5.274], [1.235, 6.288, 5.378], [3.749, 3.782, 5.373], [3.779, 6.279, 5.374], [1.263, 3.796, 5.38], [3.777, 2.469, 6.16], [1.266, 0.043, 6.168], [1.297, 2.51, 6.189], [3.811, 7.555, 6.19], [3.738, 5.042, 6.349], [1.228, 5.038, 6.367], [0.032, 2.495, 7.002], [0.008, 0.153, 7.032], [2.555, 0.008, 7.035], [2.534, 2.362, 7.052], [4.965, 4.918, 7.274], [2.488, 5.172, 7.311], [4.945, 1.351, 7.827], [2.44, 1.16, 7.842], [4.981, 3.582, 7.888], [2.465, 6.487, 7.955], [4.951, 5.684, 8.547], [2.589, 4.398, 8.589], [0.895, 7.537, 9.014], [3.445, 2.482, 9.043], [0.916, 4.215, 9.651], [3.434, 5.886, 9.994], [1.232, 2.062, 11.204], [1.018, 6.109, 11.456], [4.212, 0.488, 11.545], [4.236, 3.916, 11.766], [1.939, 4.08, 13.07], [2.006, 0.334, 13.161], [4.53, 2.157, 13.824], [4.49, 6.01, 13.758], [1.852, 2.21, 15.052], [1.816, 5.977, 15.066], [3.565, 4.12, 15.516], [3.594, 0.286, 15.574], [0.874, 4.053, 16.774], [0.924, 0.356, 16.843], [3.429, 2.237, 17.447], [3.444, 5.955, 17.538]]}}], "notes_on_the_results": {"notes": ["the search could add or remove atoms at the chemical potentials given, as if from a reservoir, and the interface energy includes what that gained; had the two crystals been their only source, with pure elements left over, the same cells would give 2.26 J/m², or less if those elements reacted in turn"]}, "run_times": ["structure search with the learned potential PET-MAD, 2 runs (160 to 174 atoms): 1,720 to 1,733 s each on 16 vCPUs (AMD EPYC).", "r²SCAN relaxation in our DFT code (160 atoms): 198 s on 16 vCPUs (AMD EPYC).", "r²SCAN single point in our DFT code (160 atoms): 323 s on 16 vCPUs (AMD EPYC)."]}